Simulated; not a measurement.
{"formula": "YCu2AlSi", "space_group": "I4mm", "property": "orbital make-up of the electronic states", "method": {"name": "r²SCAN, with Löwdin's projections of the states", "program": "our DFT code", "known_error": "In our tests on 61 crystals, our DFT code and VASP agreed within 0.05 eV on a centre and 1 point on a share nine times in ten, but another choice of orbitals often changes a share by 10 to 60% of itself, and typically moves a centre by 0.1 eV, or by 0.3 for an early metal's d and 0.7 for a metal's p."}, "notes": ["Our DFT code projects the states on free atoms' orbitals, made orthogonal by Löwdin's method, and our own script averages over energy, so counts and shares are approximate.", "A shell's centre is the mean energy of the middle 80% of its filled states, over all its element's atoms, and its marks are the means around their 10% and 90% points. Its count includes its share of the bonds, so a formally empty shell has one too.", "Energies are from the Fermi level, and states are counted down to −12 eV, or −17 for Y 4d, Al 3p and Si 3p. A shell may have gaps between its marks, so its centre is a mean and needn't be a level. Weight in a distant band can pull a mark far out, and the centre too.", "Densities of states are of both spins, and are converged to about 5%, except beside narrow peaks and in dips. Those at the Fermi level are averaged over about 0.1 eV, so beside a steep edge they take in its tail.", "The rest of the states lies in shells that aren't named, such as most elements' outer s, or in no orbital, as between the atoms. Most metals' empty p shells aren't projected on, so their neighbours' counts and shares take in part of that weight.", "The d shell of Y is wide enough to take in part of the neighbours' states, so its weight in the filled states and at the Fermi level can be too high."], "values": {"filled_shells": {"Y 4d": {"electrons_per_atom": 2.2, "centre_eV": -2.4, "lower_mark_eV": -6.9, "upper_mark_eV": -0.4}, "Cu 3d": {"electrons_per_atom": 9.7, "centre_eV": -3.65, "lower_mark_eV": -4.6, "upper_mark_eV": -2.6}, "Al 3p": {"electrons_per_atom": 2.5, "centre_eV": -2.94, "lower_mark_eV": -6.9, "upper_mark_eV": -0.6}, "Si 3p": {"electrons_per_atom": 3.3, "centre_eV": -3.3, "lower_mark_eV": -6.0, "upper_mark_eV": -0.9}}, "states_at_the_fermi_level_per_eV_per_atom": 0.3, "mean_states_per_eV_per_atom_in_ranges_from_the_fermi_level": {"−1.5 to 0 eV": 0.48, "−0.3 to 0 eV": 0.32, "0 to 0.3 eV": 0.3, "0 to 1.5 eV": 0.24}, "shares_at_the_fermi_level_percent": {"Y 4d": 36, "Al 3p": 23, "Si 3p": 13, "Cu 3d": 12, "the rest": 16}, "states_at_the_fermi_level_per_eV_per_atom_of_its_element": {"Y 4d": 0.55, "Cu 3d": 0.089, "Al 3p": 0.35, "Si 3p": 0.2}}, "structure": {"cell": {"a": 4.043, "c": 10.025}, "sites": [["Y", "2a", 0, 0, 0], ["Cu", "4b", 0, 0.5, 0.2408], ["Al", "2a", 0, 0, 0.374], ["Si", "2a", 0, 0, 0.6196]], "relaxed_in": "r²SCAN", "starting_structure": "a calculated one from the Open Quantum Materials Database"}, "ground_state": {"method": "r²SCAN", "program": "our DFT code", "energy_above_hull_meV_per_atom": 53, "magnetic_order": "none"}, "notes_on_the_results": {"notes": ["Within 1.5 eV of the Fermi level the density of states, per eV and atom and averaged over about 0.1 eV, is highest (0.63) at −1.35 eV. It stays above half of that from −2.28 to −0.08 eV, which reaches beyond those 1.5 eV. Within 1.5 eV of the Fermi level it is lowest (0.14) at the upper end of that range."]}, "run_times": {"this_property": ["Our DFT code, r²SCAN single point with density of states (5 atoms, 10×10×10 k-mesh, 18×18×18 k-mesh for the density of states): 41 s on 4 vCPUs (AMD EPYC)."]}}